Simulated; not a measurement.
{"formula": "NaTiO(PO4)", "space_group": "Pna2_1", "property": "refractive index and optical absorption", "method": {"name": "r²SCAN by independent particles, moved to HSE06's gap, without excitons, local fields, phonons or spin–orbit coupling", "program": "dft", "known_error": "In our tests on 54 crystals with direct gaps over 1.2 eV, it missed the refractive index measured below the gap by 3% on average, while Abbe numbers were about a quarter too high, and absorption near the edge was often only half the measured."}, "notes": ["The onsets share the error of HSE06's gap. In our tests on 35 oxides of early transition metals to which it gave over 4 eV, HSE06's gap was always wider than the measured one, mostly an edge of absorption, by 1.0 eV on average.", "The remaining notes are on the crystal's structure and ground state.", "In a wide-gap oxide of Ti, V, Nb, Ta, Mo or W, the gap in r²SCAN is typically 0 to 15% below the measured edge of absorption, by our tests."], "caution": "The crystal's structure or ground state is in some doubt; see the notes after the results.", "structure": {"cell": {"a": 12.592, "b": 6.273, "c": 10.567}, "sites": [["Na", "4a", 0.1005, 0.2447, 0], ["Na", "4a", 0.1612, 0.7001, 0.2997], ["Ti", "4a", 0.1297, 0.9764, 0.57], ["Ti", "4a", 0.2279, 0.7138, 0.8341], ["P", "4a", 0.0185, 0.1571, 0.3038], ["P", "4a", 0.1836, 0.4722, 0.5678], ["O", "4a", 0.0055, 0.0694, 0.168], ["O", "4a", 0.0268, 0.9726, 0.3979], ["O", "4a", 0.0757, 0.6944, 0.8385], ["O", "4a", 0.1094, 0.2807, 0.5775], ["O", "4a", 0.1168, 0.6654, 0.5294], ["O", "4a", 0.1191, 0.2965, 0.3046], ["O", "4a", 0.2097, 0.9458, 0.7031], ["O", "4a", 0.2297, 0.9437, 0.9653], ["O", "4a", 0.2428, 0.0039, 0.4465], ["O", "4a", 0.2413, 0.5032, 0.6945]], "relaxed_in": "r²SCAN", "starting_structure": "a calculated one from the Materials Cloud three-dimensional crystals database, as copied in the data set Massive Atomic Diversity"}, "values": {"refractive_index_at_long_wavelengths": 1.77, "electronic_permittivity": 3.12, "refractive_index_at_589_nm": 1.8, "refractive_index_at_589_nm_by_polarisation": {"along a": 1.78, "along b": 1.78, "along c": 1.85}, "birefringence_at_long_wavelengths": 0.064, "birefringence_at_589_nm": 0.074, "abbe_number": 28, "onset_of_direct_absorption_at_1_per_μm_eV": 5.07, "onset_above_band_gap_eV": 0.03, "onset_of_direct_absorption_at_10_per_μm_eV": 5.13, "direct_absorption_at_589_nm_per_μm": 0, "efficiency_of_an_ideal_solar_cell_0.5_μm_thick_by_direct_absorption_percent": 0.0}, "ground_state": {"method": "r²SCAN", "program": "dft", "energy_above_hull_meV_per_atom": 18, "magnetic_order": "none"}, "notes_on_the_results": {"notes": ["Every transition is moved up by 1.31 eV, which makes the least direct gap 5.04 eV, as in HSE06. That is also its band gap.", "The transition across r²SCAN's least direct gap, at Γ, is weak: its Kane energy 2|p|²/m is 0.05 eV, as a mean over polarisations (0.15 along a, 0.00 along b and 0.01 along c). That is summed over the 3 transitions within about 0.03 eV of the lowest. The first transition at that point whose mean Kane energy is 1 eV or more lies 0.24 eV higher. But absorption is strong just above that gap, so the transition across the least direct gap doesn't describe the edge.", "The polarisations' onsets lie close together: their spread, from where one reaches 1 per μm to where all do, is 0.01 eV.", "Up to 12 eV, the mean ε₂, smoothed by 0.1 eV, has peaks of 3.9 at 5.7 eV and 2.6 at 8.3 eV.", "The remaining notes are on the crystal's structure and ground state.", "The crystal lies 18 meV per atom above another structure of this formula, one from the Materials Project in space group P2_1/c."]}, "run_times": {"this_property": ["HSE06 single point with band energies (64 atoms, 12 k-points, bands at 7 k-points): 2.5 min on 32 vCPUs (Intel Xeon).", "r²SCAN single point with independent-particle optics (64 atoms, 24 k-points, 12-point k-mesh for the optics, 446 bands, k·p interpolation between the k-points): 46 s on 16 vCPUs (AMD EPYC).", "r²SCAN single point with independent-particle optics (64 atoms, 24 k-points, 1 k-point for the optics, 146 empty bands): 75 s on 16 vCPUs (Intel Xeon).", "Together these used 1.9 vCPU-hours."]}}